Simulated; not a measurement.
{"formula": "Ca6SnO8", "space_group": "Fm-3m", "property": "point defect", "of": {"defect": "Li on Ca's site"}, "method": {"name": "HSE06 supercell at one k-point, with the atoms held where r²SCAN left them after a search in PBEsol, and corrected for its size", "program": "VASP 6.6.1, with our DFT code for the band gap and the permittivities, and pydefect 0.10.1 for the correction", "known_error": "Only two deep acceptors' levels were checked, which were 0.06 and 0.13 eV deeper than measured; it binds localised holes less deeply than our study in r²SCAN, by up to 2 eV in the widest gaps."}, "notes": ["VASP then ran HSE06 on four of the defect's structures and on the perfect cell, with the atoms held. Those are the states that were stable in r²SCAN or might become so, and the hybrid hasn't tested any other charge. The valence-band top is the perfect cell's highest level, moved by r²SCAN's step from its k-point to the true top, and the gap of 4.9 eV is HSE06's by our DFT code. These values leave out spin–orbit coupling, which hardly changes the ground state's gap.", "This Li has no valence electron left to give once the defect's charge is −1, so at +1 the further holes are on the host's atoms. Only the nearest neighbours are listed, so longer bonds may be left out.", "The remaining notes are on the crystal's structure and ground state.", "The gap in r²SCAN is typically 20 to 30% too narrow, by our tests."], "caution": "Some of these results are doubtful; see the notes after them.", "structure": {"cell": {"a": 9.521}, "sites": [["Ca", "24d", 0, 0.25, 0.25], ["Sn", "4a", 0, 0, 0], ["O", "8c", 0.25, 0.25, 0.25], ["O", "24e", 0.2208, 0, 0]], "relaxed_in": "r²SCAN", "starting_structure": "a calculated one, made by putting other elements into a structure from the Materials Project or the Crystallography Open Database and relaxing it with the learned potential PET-OMat"}, "values": {"host_band_gap_eV": 4.9, "stable_charges": null, "transition_levels": [{"charges": "+2/+1", "above_valence_band_eV": null, "below_conduction_band_eV": null}, {"charges": "+1/-1", "above_valence_band_eV": null, "below_conduction_band_eV": null}]}, "ground_state": {"method": "r²SCAN", "program": "our DFT code", "energy_above_hull_meV_per_atom": 14, "magnetic_order": "none"}, "notes_on_the_results": {"notes": ["Charges from +3 to −1 were calculated, in a supercell of 60 atoms whose images lie 9.5 Å apart. There, at one mean-value k-point, away from Γ, VASP relaxed 15 defect structures with PBEsol, and then, with r²SCAN, the best at each charge that the defect held. A relaxation stops, often at its first step in the second functional, once it is predicted to gain under 4 meV more in the first or 8 meV in the second, and that gain is counted. One that runs out of steps may have up to 50 meV left. The size correction (after Kumagai and Oba) uses a static permittivity of 11.1.", "The study in r²SCAN has these doubts. The closed shell at a charge of +1 came out unstable beside a stable open one, from whose structure it wasn't started. So a lower form or spin of it may have been missed, and its energy and levels aren't settled. By this method a hole also traps itself in the perfect crystal, by 0.58 eV, so no more than the rest of its depth binds it to the defect. The hybrid ran only on its structures, so a level beside a charge of +1 isn't settled here either.", "As the Fermi level rises through the gap, the defect's charge seems to go from +2 to +1, then −1. (+2/+1) isn't settled, and came out 0.40 eV above the valence-band top and 4.50 eV below the conduction-band bottom. (+1/−1) isn't settled: at a charge of 0, the study in r²SCAN, with self-interaction taken out, traps its hole, and the hybrid binds it less than that study does, and by under 0.6 eV if at all, on a structure from that study. Whatever that state's energy, the charges +1 and −1 cross 0.79 eV above the valence-band top and 4.12 eV below the conduction-band bottom, so the acceptor level is at least that deep. The charge of +1 may not be stable at all, since the state at a charge of 0 may lie lower.", "Counting from the valence-band top, the study from r²SCAN's energies, in the same gap, has (+2/0) unsettled at 0.41 eV; (0/−1) at 1.09 eV. That study's energy at a charge of 0 isn't plain r²SCAN's, whose self-interaction tends to spread a carrier. The trapped hole's energy is taken from its orbital, as calculated in the same structure without that carrier. Not all of that study's levels are settled.", "At a charge of −1, it has 6 O at 2.39 to 2.45 Å, where Ca had 6 O at 2.39 Å. At a charge of +1, it has 4 O at 1.88 to 2.12 Å, where Ca had 6 O at 2.39 Å (of which 2 O are now 2.94 Å away), and lies 0.6 Å off the site, and one O atom has moved 2.2 Å off its site, and two O have formed a bond of 1.49 Å. At a charge of +2, with one unpaired electron and 68% of the atoms' spin on two O, it has 4 O at 1.88 to 2.12 Å, where Ca had 6 O at 2.39 Å (of which 2 O are now 2.87 to 2.90 Å away), and lies 0.6 Å off the site, and one O atom has moved 2.2 Å off its site, and two O have formed a bond of 1.42 Å.", "At a charge of +2, HSE06 leaves a force of 1.4 eV/Å, net of any in the perfect cell, on an atom, so that state might gain up to some tenths of an eV by relaxing. With self-interaction taken out, the study in r²SCAN traps a hole 1.09 eV from the valence-band top, at a charge of 0. Methods can differ by half an eV or more on such a carrier, even on one structure.", "These further numbers aren't settled. A state at a charge of 0 isn't counted, since a carrier is bound less than in r²SCAN with its self-interaction taken out. If it is counted, then by HSE06's own states, at +2, +1, 0 and −1, the metastable (0/−1) lies 0.51 eV above the valence-band top.", "HSE06 often makes so wide a gap too narrow, by a few tenths of an eV or, in the widest, by over 2 eV, so levels may lie further from one edge or both than is given, and one just inside the true gap may be missed."]}, "run_times": {"this_property": ["Our DFT code, r²SCAN single point (15 atoms, 4×4×4 k-mesh): 5 s on 4 vCPUs (Intel Xeon).", "Our DFT code, HSE06 single point with band energies (15 atoms, 3×3×3 k-mesh, bands at 1 k-point): 18 s on 16 vCPUs (AMD EPYC).", "Our DFT code, r²SCAN single point with band energies (15 atoms, 5×5×5 k-mesh, bands at 4 k-points): 10 s on 4 vCPUs (AMD EPYC).", "Our DFT code, r²SCAN DFPT Γ-point phonons, permittivity and Born charges with their ground state (15 atoms, 4×4×4 k-mesh, further k-points of its own for the field's response): 35 s on 16 vCPUs (Intel Xeon).", "pydefect, finite-size charge corrections, 22 runs: 2 to 4 s each on 4 vCPUs (AMD EPYC), summing to 62 s.", "Its runs, timed or not, include those on the perfect crystal, and the semilocal search for the defect's structures."]}}